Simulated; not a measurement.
{"formula": "BiVO4", "space_group": "I4_1/a", "property": "point defect", "of": {"defect": "Si on V's site"}, "method": {"name": "r²SCAN supercell at one k-point, searched from several starting structures in PBEsol, relaxed in VASP, given its energies by single points in our DFT code, corrected for its size, and set against HSE06's band edges", "program": "VASP 6.6.1 for the supercells' structures, with our DFT code for their energies, our DFT code for the band edges and the permittivity, and pydefect 0.10.1 for the correction", "known_error": "Twenty-four acceptors' levels were 0.26 eV from measured ones on average, and mostly too deep; formation energies were 0.5 eV off for Schottky and Frenkel pairs, nearly all in halides, and a like calculation of neutral oxygen vacancies was 0.8 eV off. All those tests but the oxygen vacancies' had VASP's energies for the supercells, and not our DFT code's. The cells weren't relaxed again in our DFT code, which would usually change the energies only slightly."}, "notes": ["Charges from +3 to −1 were calculated, in a supercell of 60 atoms whose images lie 10.0 Å apart. There, at one mean-value k-point, away from Γ, VASP relaxed 13 defect structures with PBEsol, and then, with r²SCAN, the best at each charge that the defect held. A relaxation stops, often at its first step in the second functional, once it is predicted to gain under 4 meV more in the first or 8 meV in the second, and that gain is counted. One that runs out of steps may have up to 50 meV left. The size correction (after Kumagai and Oba) uses a static permittivity of 67 to 90 by axis.", "The remaining notes are on the crystal's structure and ground state.", "With spin–orbit coupling a gap in r²SCAN is usually too narrow, so it needn't be nearer the real one than the gap without."], "caution": "Some of these results are doubtful; see the notes after them.", "values": {"host_band_gap_eV": 3.29, "stable_charges": [1, -1], "further_charges_may_be_stable": true, "transition_levels": [{"charges": "+1/-1", "above_valence_band_eV": 0.4, "below_conduction_band_eV": 2.89}], "formation_energy_with_fermi_level_at_valence_band_top_eV": {"+1": null, "-1": 2.27}, "formation_energy_with_fermi_level_in_mid_gap_eV": 0.62, "growth_for_these_energies": {"favours_the_defect": "most", "chemical_potentials_from_elements_at_0_K_eV": {"Si": -6.86, "V": -6.39}, "in_equilibrium_with": ["O₂ gas at 1000 K and 1 bar", "solid SiO₂ from the Materials Project", "solid Bi₄Si₃O₁₂ from the Materials Project"]}}, "structure": {"origin_choice": 2, "cell": {"a": 5.121, "c": 11.621}, "sites": [["Bi", "4a", 0, 0.25, 0.125], ["V", "4b", 0, 0.25, 0.625], ["O", "16f", 0.1391, 0.0011, 0.7037]], "relaxed_in": "r²SCAN", "starting_structure": "a measured one from the Crystallography Open Database"}, "ground_state": {"method": "r²SCAN", "program": "our DFT code", "energy_above_hull_meV_per_atom": 0, "magnetic_order": "none"}, "notes_on_the_results": {"notes": ["Aligned by the mean electrostatic potential, HSE06's valence-band top lies 0.46 eV below r²SCAN's, and its conduction-band bottom 0.42 eV above r²SCAN's, whose gap is 2.41 eV with the supercell's settings. These values leave out spin–orbit coupling, which narrows the ground state's gap by 0.14 eV. Unless it is said below, a deep level stays put while those edges move, so its depth changes by that edge's shift.", "The formation energies and levels are from single points in our DFT code with r²SCAN, at the same k-point, on the structures that VASP relaxed: the perfect cell's and the defect's at charges of +2, +1 and −1, and also as the trapped hole distorts it. The elements' energies are our DFT code's too, as the chemical potentials are. The structures, the spins, the orbitals that decide which states count and the relaxation that follows a capture are VASP's. So are r²SCAN's own gap and band edges above.", "The level (+1/−1) takes more than one electron at once, but there the charge 0 lies 0.06 eV higher with its hole self-trapped (and its self-interaction taken out), so near that a negative U isn't shown.", "At a charge of −1, it has 4 O at 1.67 Å, where V had 4 O at 1.72 Å. At a charge of +1, it has 5 O at 1.63 to 1.77 Å, where V had 4 O at 1.72 Å, and lies 0.7 Å off the site, and one O atom has moved 1.0 Å towards the defect's site.", "The following capture's numbers are only for information, and aren't settled, since one of its two states is never stable. At a charge of 0 the defect can capture an electron from the conduction-band bottom, which frees 2.95 eV. The atoms then move, by 4.3 amu^½ Å in mass-weighted distance, and give 1.10 eV to phonons, so the emission peaks at 1.85 eV. Of that relaxation, 0.36 eV is the correction for the cell's size, mostly for the ions' polarisation beyond it. The motion and its forces are only those within the cell. By the forces that set off that motion, the phonons' mean energy is 55 meV, and so the Huang–Rhys factor is 20. That makes the band 0.58 eV wide at half its height in the cold, and 0.65 eV at 300 K. The two states' parabolas cross 0.78 eV up, which is the classical barrier to capture without light. Any error in HSE06's gap passes into these energies. This capture is at the level (0/−1), 0.34 eV above the valence-band top and 2.95 eV below the conduction-band bottom. That isn't among the levels above, since the state at a charge of 0 misses being stable by 0.06 eV where it comes nearest. In that state the hole traps itself. 64% of its orbital is on one O, with 17% on another O nearby. The first O's bond to Si, of 1.67 Å, hardly changes, and its 2 bonds to Bi, of 2.36 to 2.47 Å, lengthen by between 0.21 and 0.27 Å.", "A state at a charge of +2 isn't counted, since this method can't put a further, loosely held hole on the same footing as the trapped first one.", "With the Fermi level at the valence-band top, the formation energy is 1.93 eV at a charge of 0. By these runs that charge is never stable.", "O₂ is taken as no richer than at 1000 K and 1 bar, and all else is at 0 K. With the Fermi level less than 1.02 eV below the conduction-band bottom its energy is below zero, so it would form until it had pushed the Fermi level back.", "This Si has no valence electron left to give once the defect's charge is −1, so at +1 the further holes are on the host's atoms, some of which may have formed a new bond. Only the nearest neighbours are listed, so longer bonds may be left out. In such a compound of Bi and V, HSE06's gap may be too wide as well as too narrow, and the levels' depths err with it. The edges' error also passes into the formation energies of charged states, and of those with a shallow or localised carrier.", "With two or more holes, this defect may have a lower structure than the search found, since two O atoms can then bond, and not every pair was tried. So the values that this is likeliest to change aren't given, and the others are for the structures that were found.", "The remaining notes are on the crystal's structure and ground state.", "The crystal's relaxation began in space group C2/c with 12 atoms in the primitive cell, and ended within 0.03 Å of the higher symmetry of space group I4_1/a.", "Without spin–orbit coupling, a wide gap in r²SCAN of an oxide of Bi is typically within about 10% of the measured edge of absorption."]}, "run_times": {"this_property": ["Our DFT code, r²SCAN single point, 6 runs: from 6 s (12 atoms, 75 k-points) to 55 s (60 atoms, 1 k-point) on 4 vCPUs, summing to 3.0 min.", "Our DFT code, HSE06 single point with band energies (12 atoms, 75 k-points, bands at 5 k-points): 73 s on 16 vCPUs (AMD EPYC).", "Our DFT code, r²SCAN single point with band energies, 2 runs (12 atoms, 128 k-points): 7 s (bands at 4 k-points) and 25 s (bands at 15 k-points) on 4 vCPUs.", "Our DFT code, r²SCAN DFPT Γ-point phonons, permittivity and Born charges with their ground state (12 atoms, 128 k-points, further k-points of its own for the field's response): 29 s on 16 vCPUs (AMD EPYC).", "Our DFT code, r²SCAN DFPT Γ-point phonons with their ground state (12 atoms, 432 k-points): 52 s on 16 vCPUs (Intel Xeon).", "pydefect, finite-size charge corrections, 18 runs: 2 to 4 s each on 4 vCPUs, summing to 40 s.", "Its runs, timed or not, include those on the perfect crystal, and any on an element, but not those behind its hull of competing phases."]}}